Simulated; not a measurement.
{"formula": "K2NbF7", "space_group": "P2_1/c", "property": "band gap", "method": {"name": "HSE06, without phonons or spin–orbit coupling, but for the values that name the coupling", "program": "dft", "known_error": "We have no test on such crystals, and in our tests on other compounds of early transition metals HSE06 was usually wider than the measured gap, mostly an edge of absorption, by 0.4 to 1.0 eV."}, "notes": ["Coordinates of k are in the reciprocal axes of the conventional cell."], "values": {"band_gap_eV": 6.95, "gap_type": "direct", "valence_top_at": "zone-boundary point k = (0.5, 0, 0)", "conduction_bottom_at": "zone-boundary point k = (0.5, 0, 0)", "least_direct_gap_eV": 6.95, "band_gap_with_spin_orbit_eV": 6.94}, "structure": {"cell": {"a": 5.774, "b": 12.659, "c": 8.507, "beta": 90.07}, "sites": [["K", "4e", 0.237, 0.2173, 0.4451], ["K", "4e", 0.2378, 0.5599, 0.3204], ["Nb", "4e", 0.2735, 0.6289, 0.7799], ["F", "4e", 0.0433, 0.6075, 0.6111], ["F", "4e", 0.0439, 0.7442, 0.8018], ["F", "4e", 0.1934, 0.6253, 0.0009], ["F", "4e", 0.2077, 0.0216, 0.2914], ["F", "4e", 0.4348, 0.0767, 0.6303], ["F", "4e", 0.4641, 0.7424, 0.2933], ["F", "4e", 0.4662, 0.6099, 0.5914]], "relaxed_in": "r²SCAN", "starting_structure": "a calculated one from the Materials Project"}, "ground_state": {"method": "r²SCAN", "program": "dft", "energy_above_hull_meV_per_atom": 0, "band_gap_eV": 5.44, "magnetic_order": "none"}, "notes_on_the_results": {"notes": ["The conduction bands are as low at a point near k = (0.35, 0.03, 0.4), to within 0.01 eV.", "The gap with spin–orbit coupling is HSE06's, less the 0.01 eV that the coupling takes from the gap in r²SCAN on this structure."]}, "run_times": {"this_property": ["HSE06 single point with band energies (40 atoms, 12 k-points, bands at 7 k-points): 34 s on 32 vCPUs (AMD EPYC).", "r²SCAN+SOC single point with band energies (40 atoms, 16 k-points, with a search for the band edges over many further k-points): 46 s on 16 vCPUs (AMD EPYC).", "Together these used 30 vCPU-minutes.", "Of these, the runs added for a study of the band edges with spin–orbit coupling (methods run: r²SCAN+SOC) used 12 vCPU-minutes.", "A calculation may also rest on runs that weren't added for it."]}}